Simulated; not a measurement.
{"formula": "C8H14Cl2N10", "space_group": "P-1", "property": "effective masses", "method": {"name": "r²SCAN+rVV10 without spin–orbit coupling or phonons, as the bare bands' conductivity masses, averaged over each edge's carriers at 300 K", "program": "The DFT code and BoltzTraP2 26.3.1"}, "notes": ["A carrier's mass is the harmonic mean over directions.", "The distance to the next band is the least at one k-point, among the states within 0.1 eV of the edge.", "Coordinates of k are in the reciprocal axes of the conventional cell.", "The remaining notes are on the crystal's structure and ground state.", "In a crystal of molecules, the gap in r²SCAN+rVV10 was typically 35 to 45% narrower than by G₀W₀ in our tests."], "caution": "Some of these results are doubtful; see the notes after them.", "structure": {"cell": {"a": 6.448, "b": 7.008, "c": 8.452, "alpha": 99.04, "beta": 105.66, "gamma": 116.19}, "sites": [["C", "2i", 0.0137, 0.2934, 0.0966], ["C", "2i", 0.0226, 0.9687, 0.4246], ["C", "2i", 0.1469, 0.2055, 0.896], ["C", "2i", 0.1643, 0.1364, 0.7343], ["H", "2i", 0.0702, 0.6164, 0.6984], ["H", "2i", 0.2132, 0.013, 0.4438], ["H", "2i", 0.2597, 0.7602, 0.2843], ["H", "2i", 0.3045, 0.7149, 0.9041], ["H", "2i", 0.3511, 0.1716, 0.7485], ["H", "2i", 0.3568, 0.3853, 0.2981], ["H", "2i", 0.3924, 1.0084, 0.2556], ["N", "2i", 0.0531, 0.7872, 0.077], ["N", "2i", 0.1286, 0.6735, 0.8298], ["N", "2i", 0.2447, 0.3286, 0.1689], ["N", "2i", 0.2839, 0.8385, 0.1922], ["N", "2i", 0.3296, 0.2757, 0.0464], ["Cl", "2i", 0.3384, 0.6569, 0.5268]], "relaxed_in": "r²SCAN+rVV10", "starting_structure": "a measured one from the Crystallography Open Database"}, "values": {"electron_mass_mₑ": 2.5, "electron_masses_by_direction_mₑ": {"at 10° from c": 1.1, "at 9° from the normal to the bc plane": 6.1, "at 8° from b": 8.9}, "electron_density_of_states_mass_mₑ": 3.2, "effective_density_of_conduction_states_at_300_K_per_cm3": 1.4e+20, "conduction_bottom_at": "zone-boundary point k = (0, 0.5, −0.5)", "distance_to_the_next_conduction_band_eV": 2.03, "hole_mass_mₑ": 3.2, "hole_masses_by_direction_mₑ": {"at 10° from [111]": 1.4, "at 7° from a": 5.6, "at 15° from [01−1]": 32}, "hole_density_of_states_mass_mₑ": 5.0, "effective_density_of_valence_states_at_300_K_per_cm3": 2.8e+20, "valence_top_at": "zone-boundary point k = (0.5, 0, 0)", "distance_to_the_next_valence_band_eV": 0.51}, "ground_state": {"method": "r²SCAN+rVV10", "program": "dft", "energy_above_hull_meV_per_atom": 231, "magnetic_order": "none"}, "notes_on_the_results": {"on_the_method": {"known_error": "We have no test on crystals of molecules or on bands as narrow as its holes', whose masses depend strongly on the functional, and whose real carriers often hop as small polarons."}}, "run_times": {"this_property": ["r²SCAN+rVV10 single point with band energies, 5 runs (34 atoms, 32 k-points): from 7 s (bands at 98 k-points) to 19 s (bands at 274 k-points) on 16 vCPUs, summing to 71 s.", "BoltzTraP2, band interpolation and Boltzmann transport (34 atoms, 2 bands, 624 irreducible k-points): 7 s on 4 vCPUs (AMD EPYC).", "Together these used 19 vCPU-minutes."]}}